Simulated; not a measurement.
{"formula": "Mg3FeO4", "space_group": "P2_1/m", "property": "a calculation that gave no result", "of": {"calculation": "the dielectric response"}, "method": {"name": "the dielectric response, for the crystal as relaxed in r²SCAN+U (U = 2.5 eV on Fe)", "program": "dft"}, "notes": ["Perturbation theory here doesn't take r²SCAN+U with spin. So this calculation moves atoms for the vibrations and the Born charges, and takes the electronic permittivity from HSE06, or failing that from PBEsol. It also repeats the whole in PBEsol, for comparison.", "The remaining notes are on the crystal's structure and ground state.", "The crystal's structure is within 0.1 Å of space group C2/m.", "In our tests on oxides, the gap in r²SCAN with a U missed measured ones by 0.5 eV on average, and was about as often too wide as too narrow.", "r²SCAN+U can choose the wrong magnetic order, or give one to a crystal that really has none.", "With a U, an order of the d orbitals can distort a crystal far more than it really does."], "caution": "The crystal's structure or ground state is in some doubt; see the notes after the results.", "structure": {"cell": {"a": 5.155, "b": 3.009, "c": 10.059, "beta": 101.44}, "sites": [["Mg", "2e", 0.0096, 0.25, 0.2461], ["Mg", "2e", 0.2498, 0.25, 0.0001], ["Mg", "2e", 0.4898, 0.25, 0.7544], ["Fe", "2e", 0.7477, 0.25, 0.5002], ["O", "2e", 0.1073, 0.25, 0.6338], ["O", "2e", 0.3923, 0.25, 0.3652], ["O", "2e", 0.6304, 0.25, 0.1228], ["O", "2e", 0.8697, 0.25, 0.8771]], "relaxed_in": "r²SCAN+U (U = 2.5 eV on Fe)", "starting_structure": "a calculated one from the Materials Project"}, "ground_state": {"method": "r²SCAN+U", "program": "dft", "energy_above_hull_meV_per_atom": 12, "magnetic_order": "antiferromagnetic"}, "notes_on_the_results": {"notes": ["It was stopped before it finished.", "The remaining notes are on the crystal's structure and ground state.", "The crystal's relaxation began in space group C2/m with 8 atoms in the primitive cell, and didn't keep that symmetry.", "The lowest calculated mixture of competing phases rests on the fitted energy of Fe, with which that metal's compounds are usually off by 0.1 eV for each of its atoms, and seldom by over 0.3. Alloys and other metal-rich compounds of Fe are left out in r²SCAN+U, and one of them might lower the mixture."]}, "run_times": {"this_calculation": ["r²SCAN+U finite-difference Γ-point phonons with their ground state, unfinished (32 atoms, 64 k-points, spin-polarised): 5.0 h on 16 vCPUs (AMD EPYC)."]}}